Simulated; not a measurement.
{"formula": "SrRh3Si2", "space_group": "P6/mmm", "property": "plasma frequency and Fermi velocity", "method": {"name": "r²SCAN", "program": "The DFT code and BoltzTraP2 26.3.1", "known_error": "In our tests on 28 metals, its plasma frequencies missed the measured ones by 13% in the median and were mostly too high, most of all in the magnets Fe and FeSn, at 1.7 and 2.6 times the measured."}, "notes": ["BoltzTraP2 interpolated the bands from 1064 irreducible k-points. The sums over the Fermi surface are at 300 K, without spin–orbit coupling. The plasma frequency is Drude's, unscreened. All electrons are taken to have one mean free path λ, which isn't calculated. Correlations that make electrons heavier are left out."], "values": {"plasma_frequency_eV": 4.86, "rms_fermi_velocity_1e5_m_per_s": 6.97, "resistivity_times_mean_free_path_1e-16_ohm_m2": 15.9, "lowest_plasma_frequency_eV": 2.82, "highest_plasma_frequency_eV": 7.41, "resistivity_times_mean_free_path_along_best_axis_1e-16_ohm_m2": 7.41, "resistivity_times_mean_free_path_along_worst_axis_1e-16_ohm_m2": 36.9}, "structure": {"cell": {"a": 5.71, "c": 3.54}, "sites": [["Sr", "1a", 0, 0, 0], ["Rh", "3g", 0.5, 0, 0.5], ["Si", "2c", "1/3", "2/3", 0]], "relaxed_in": "r²SCAN", "starting_structure": "a calculated one from the Alexandria database"}, "ground_state": {"method": "r²SCAN", "program": "dft", "energy_above_hull_meV_per_atom": 24, "magnetic_order": "none"}, "notes_on_the_results": {"notes": ["The plasma frequency is 2.82 eV in the ab plane and 7.41 along c, with a root mean square of 4.86. On their own k-mesh, these sums have 0.31 states per eV and atom at the Fermi level.", "The resistivity times λ is 36.9 × 10⁻¹⁶ Ω m² in the ab plane and 7.41 along c, with a harmonic mean of 15.9.", "The remaining notes are on the crystal's structure and ground state.", "The crystal lies 24 meV per atom above another structure of this formula, one from our own calculations in space group Imma."]}, "run_times": {"this_property": ["r²SCAN single point with band energies, 5 runs (6 atoms, 539 k-points): from 11 s (bands at 190 k-points) to 21 s (bands at 320 k-points) on 4 vCPUs (AMD EPYC), summing to 84 s.", "r²SCAN single point with band energies, 2 runs (6 atoms, 539 k-points): 9 s (bands at 420 k-points) and 10 s (bands at 1,064 k-points) on 16 vCPUs (AMD EPYC).", "BoltzTraP2, band interpolation and Boltzmann transport, 4 runs (6 atoms, 4 bands): from 7 s (70 irreducible k-points) to 18 s (1,064 irreducible k-points) on 4 vCPUs (AMD EPYC), summing to 41 s.", "Together these used 13 vCPU-minutes."]}}